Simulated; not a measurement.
{"formula": "MnFe6Ga", "space_group": "P-6m2", "property": "Bader charges", "method": {"name": "r²SCAN, with Bader's analysis of the density", "program": "our DFT code", "known_error": "In our tests on over 100 crystals, our DFT code's and VASP's mean charges of an element differed by 0.01 e in the median, and by about 0.3 e at most, in perchlorates, where our DFT code's match a calculation with all the electrons."}, "notes": ["A Bader charge is not an oxidation state: in a salt it's usually smaller, and in an alloy it also counts how the atoms share the space.", "Our own script averages the atoms' charges, and gives any maximum of the density on a bond between two like atoms of a non-metal or metalloid to those atoms.", "Electrons between the atoms, as in an electride, count as an atom's unless the density has a maximum there.", "The remaining notes are on the crystal's structure and ground state.", "r²SCAN puts the magnetic metals Cr, Fe and Co too low in energy beside many of their compounds, so one that has been made can seem unstable, most of all where that element is among its competing phases.", "r²SCAN can give a metal moments that are too large, or that the real one lacks, and can choose the wrong order."], "values": {"mean_charges_e": {"Mn": 0.45, "Fe": -0.06, "Ga": -0.07}, "mean_basin_volumes_Å3": {"Mn": 11.6, "Fe": 12.0, "Ga": 13.3}}, "structure": {"cell": {"a": 5.169, "c": 4.194}, "sites": [["Mn", "1a", 0, 0, 0], ["Fe", "3j", 0.5074, 0.4926, 0], ["Fe", "3k", 0.8249, 0.1751, 0.5], ["Ga", "1d", "1/3", "2/3", 0.5]], "relaxed_in": "r²SCAN", "starting_structure": "a calculated one from the Alexandria database"}, "ground_state": {"method": "r²SCAN", "program": "our DFT code", "energy_above_hull_meV_per_atom": 118, "magnetic_order": "ferrimagnetic"}, "run_times": {"this_property": ["Our DFT code, r²SCAN single point with Bader charges (8 atoms, 1,200 k-points, spin-polarised): 2.1 min on 4 vCPUs (AMD EPYC)."]}}